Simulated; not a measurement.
{"formula": "Ba6Zn2Al", "space_group": "Immm", "property": "electric field gradients and quadrupole couplings", "method": {"name": "r²SCAN", "program": "dft", "known_error": "These runs use the DFT code's usual PAW data, as the ground state did."}, "notes": ["The gradients are for atoms at rest. Vzz is the tensor's principal value of largest size. A coupling is the size of eQVzz/h, for the isotope's tabulated quadrupole moment Q (Stone, IAEA, INDC(NDS)-0833, 2021). A site's number counts its element's sites in the structure's order.", "The gradients are those of the magnetic state, whose order, uneven filling of the orbitals or slight distortion can give a site a gradient or an asymmetry that the structure's symmetry forbids. Where it makes a site's atoms differ, the largest is given. An NQR line leaves out the hyperfine field of that order, which would split it.", "The remaining notes are on the crystal's structure and ground state.", "r²SCAN can give a metal moments that are too large, or that the real one lacks, and can choose the wrong order."], "caution": "Some of these results are doubtful; see the notes after them.", "structure": {"cell": {"a": 11.237, "b": 11.9, "c": 11.873}, "sites": [["Ba", "8l", 0, 0.2507, 0.3217], ["Ba", "8m", 0.2667, 0, 0.3287], ["Ba", "8n", 0.1873, 0.1642, 0], ["Zn", "4g", 0, 0.3962, 0], ["Zn", "4i", 0, 0, 0.1746], ["Al", "2b", 0, 0.5, 0.5], ["Al", "2c", 0.5, 0.5, 0]], "relaxed_in": "r²SCAN", "starting_structure": "a calculated one from the Alexandria database"}, "values": {"sites": {"Ba1": {"Vzz_1e21_V_per_m2": 7.88, "asymmetry": 0.74, "isotope": "137Ba", "quadrupole_coupling_size_MHz": 45.0, "highest_NQR_line_MHz": 24.5}, "Ba2": {"Vzz_1e21_V_per_m2": -7.9, "asymmetry": 0.82, "isotope": "137Ba", "quadrupole_coupling_size_MHz": 45.1, "highest_NQR_line_MHz": 24.9}, "Ba3": {"Vzz_1e21_V_per_m2": 2.72, "asymmetry": 0.56, "isotope": "137Ba", "quadrupole_coupling_size_MHz": 15.5, "highest_NQR_line_MHz": 8.14}, "Zn1": {"Vzz_1e21_V_per_m2": -1.23, "asymmetry": 0.78, "isotope": "67Zn", "quadrupole_coupling_size_MHz": 3.62, "highest_NQR_line_MHz": 0.994}, "Zn2": {"Vzz_1e21_V_per_m2": -1.03, "asymmetry": 0.55, "isotope": "67Zn", "quadrupole_coupling_size_MHz": 3.05, "highest_NQR_line_MHz": 0.868}, "Al1": {"Vzz_1e21_V_per_m2": -0.29, "asymmetry": 0.57, "Vzz_axis": "along a", "isotope": "27Al", "quadrupole_coupling_size_MHz": 1.02, "highest_NQR_line_MHz": 0.289}, "Al2": {"Vzz_1e21_V_per_m2": 0.91, "asymmetry": 0.33, "Vzz_axis": "along c (towards a neighbouring Zn)", "isotope": "27Al", "quadrupole_coupling_size_MHz": 3.21, "highest_NQR_line_MHz": 0.943}}}, "ground_state": {"method": "r²SCAN", "program": "dft", "energy_above_hull_meV_per_atom": null, "magnetic_order": "ferromagnetic"}, "notes_on_the_results": {"notes": ["At Al1, a coarser mesh of k-points changes the gradient by 15%.", "At Ba1, Ba2, Ba3, Zn1 and Zn2, a coarser mesh of k-points may change the gradient by up to a quarter, or by 0.04 × 10²¹ V/m² where it is small.", "Where the asymmetry is near 1, Vzz's sign and axis say little.", "The remaining notes are on the crystal's structure and ground state.", "We don't give the energy above the hull, which is in doubt."]}, "run_times": {"this_property": ["r²SCAN single point with electric field gradients (18 atoms, 256 k-points, spin-polarised): 6.0 min on 16 vCPUs (Intel Xeon).", "r²SCAN single point with electric field gradients on a coarser k-mesh as a check (18 atoms, 108 k-points, spin-polarised): 1.9 min on 16 vCPUs (Intel Xeon).", "Together these used 2.1 vCPU-hours."]}}